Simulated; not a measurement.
{"formula": "Li3In(AsO4)2", "space_group": "C2/m", "property": "refractive index and optical absorption", "method": {"name": "r²SCAN by independent particles, moved to HSE06's gap, without excitons, local fields, phonons or spin–orbit coupling", "program": "dft", "known_error": "In our tests on 54 crystals with direct gaps over 1.2 eV, it missed the refractive index measured below the gap by 3% on average, while Abbe numbers were about a quarter too high, and absorption near the edge was often only half the measured."}, "notes": ["The remaining notes are on the crystal's structure and ground state.", "The gap in r²SCAN is typically 20 to 30% too narrow, by our tests."], "structure": {"cell": {"a": 8.644, "b": 5.695, "c": 6.276, "beta": 90.17}, "sites": [["Li", "2a", 0, 0, 0], ["Li", "4i", 0.3363, 0, 0.225], ["In", "2c", 0, 0, 0.5], ["As", "4i", 0.3517, 0, 0.7425], ["O", "4i", 0.2372, 0, 0.9525], ["O", "4i", 0.2483, 0, 0.5126], ["O", "8j", 0.0211, 0.2682, 0.2548]], "relaxed_in": "r²SCAN", "starting_structure": "a calculated one, made by putting other elements into a structure from the Materials Project or the Crystallography Open Database and relaxing it with the learned potential PET-OMat"}, "values": {"refractive_index_at_long_wavelengths": 1.76, "electronic_permittivity": 3.09, "refractive_index_at_589_nm": 1.78, "refractive_index_at_589_nm_by_polarisation": {"along b": 1.77, "at 22° from c": 1.77, "at 22° from a": 1.81}, "birefringence_at_long_wavelengths": 0.038, "birefringence_at_589_nm": 0.037, "abbe_number": 47, "onset_of_direct_absorption_at_1_per_μm_eV": 5.08, "onset_above_band_gap_eV": 0.6, "onset_of_direct_absorption_at_10_per_μm_eV": 5.9, "direct_absorption_at_589_nm_per_μm": 0, "efficiency_of_an_ideal_solar_cell_0.5_μm_thick_by_direct_absorption_percent": 0.0}, "ground_state": {"method": "r²SCAN", "program": "dft", "energy_above_hull_meV_per_atom": 25, "magnetic_order": "none"}, "notes_on_the_results": {"notes": ["Every transition is moved up by 1.15 eV, which makes the least direct gap 4.49 eV, as in HSE06. That is also its band gap, to within 0.02 eV.", "The transition across r²SCAN's least direct gap, at Γ, is weak: its Kane energy 2|p|²/m is 0.36 eV, as a mean over polarisations. The first transition at that point whose mean Kane energy is 1 eV or more lies 0.58 eV higher.", "Direct absorption that is under 1 per μm, but can still matter in a thick piece, begins at the least direct gap of 4.49 eV.", "Some polarisation reaches 1 per μm at 4.55 eV, and at 5.74 eV all of them do, a spread of 1.18 eV. The first polarisation lies along b and the last along c, 90° apart.", "Up to 11 eV, the mean ε₂, smoothed by 0.1 eV, has peaks of 2.5 at 8.7 eV and 3.2 at 10.4 eV.", "The onsets share the error of HSE06's gap. In our tests on crystals other than halides to which it gave 4 to 6 eV, HSE06 missed 14 measured band gaps by 0.4 eV on average, nearly always too narrow, and 28 edges of absorption by as much, either way."]}, "run_times": {"this_property": ["HSE06 single point with band energies (14 atoms, 36 k-points, bands at 2 k-points): 9 s on 16 vCPUs (Intel Xeon).", "r²SCAN single point with independent-particle optics (14 atoms, 128 k-points, 64-point k-mesh for the optics, 87 bands, k·p interpolation between the k-points): 48 s on 4 vCPUs (Intel Xeon).", "r²SCAN single point with independent-particle optics (14 atoms, 128 k-points, 1 k-point for the optics, 21 empty bands): 14 s on 4 vCPUs (Intel Xeon).", "Together these used 6.5 vCPU-minutes."]}}